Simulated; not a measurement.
{"formula": "SmTiO3", "space_group": "Pnma", "property": "electronic permittivity and Born charges", "method": {"name": "HSE06 perturbation theory, with the ions held, on the structure from r²SCAN+U (U = 1.4 eV on Ti), in its magnetic order", "program": "our DFT code", "known_error": "In our tests of HSE06 on 15 magnetic insulators, beside four in which it gave no value or didn't finish, the electronic permittivity was typically 6% from the measured one, and no crystal's mean error was much over 10%, except in two compounds of Eu, whose values were 20 and 51% too high, but no tested crystal had 4f in the core."}, "notes": ["The indices and the reflectance, at normal incidence, hold well below the gap and above the vibrations, and the polarisability is by Clausius and Mossotti's relation. A single permittivity is a mean over directions, and the single index and the reflectance follow from the mean electronic permittivity. The principal indices are listed lowest first, and the birefringence is their spread.", "Tensors have x along a and y in the plane of a and b, and a Born tensor is that of the atom at its site's listed position, with a row for each direction of the field. An element's sites are numbered in the structure's order.", "The structure's stability wasn't tested in HSE06.", "The remaining notes are on the crystal's structure and ground state.", "Sm is calculated as trivalent, with its 4f electrons held in the core, so their moment and levels are left out. Its PAW file is pslibrary's, regenerated with an added f projector that was set by agreement with VASP.", "Sm's empty 4f level may really lie below the conduction band, and narrow the gap.", "r²SCAN+U can choose the wrong magnetic order, or give one to a crystal that really has none.", "A U can give moments to a compound with one d electron that really has none, as it does the metal SrVO₃, and VO₂, whose ions really pair."], "caution": "Some of these results are doubtful; see the notes after them.", "structure": {"cell": {"a": 5.774, "b": 7.699, "c": 5.422}, "sites": [["Sm", "4c", 0.0712, 0.25, 0.4787], ["Ti", "4a", 0, 0, 0], ["O", "4c", 0.4668, 0.25, 0.6108], ["O", "8d", 0.1937, 0.5524, 0.6955]], "relaxed_in": "r²SCAN+U (U = 1.4 eV on Ti)", "starting_structure": "a calculated one from the Materials Project"}, "values": {"electronic_permittivity": 4.92, "refractive_index": 2.22, "principal_refractive_indices": [2.183, 2.233, 2.238], "birefringence": 0.055, "reflectance_below_the_gap": 0.143, "electronic_polarisability_Å3_per_formula_unit": 8.15, "electronic_permittivity_tensor": [[4.99, 0, 0], [0, 4.76, 0], [0, 0, 5.01]], "born_charges_e": [{"site": "Sm", "mean": 4.04, "tensor": [[4.04, 0, 0.17], [0, 3.9, 0], [0.29, 0, 4.17]]}, {"site": "Ti", "mean": 3.68, "tensor": [[3.59, -0.16, -0.36], [-0.24, 3.84, -0.3], [-0.19, -0.09, 3.62]]}, {"site": "O1", "mean": -2.66, "tensor": [[-2.03, 0, -0.5], [0, -3.48, 0], [-0.46, 0, -2.47]]}, {"site": "O2", "mean": -2.53, "tensor": [[-2.81, 0.14, 0.52], [0.12, -2.13, 0.06], [0.6, -0.01, -2.66]]}]}, "ground_state": {"method": "r²SCAN+U", "program": "our DFT code", "energy_above_hull_meV_per_atom": 0, "magnetic_order_without_4f_moments": "ferromagnetic"}, "notes_on_the_results": {"notes": ["Where the gap without exact exchange is narrow or closed, as it is here, HSE06's electronic permittivity can be far off.", "The remaining notes are on the crystal's structure and ground state.", "The lowest calculated mixture of competing phases rests on the fitted energy of Ti, with which that metal's compounds are usually off by 0.1 eV for each of its atoms, and seldom by over 0.3. Alloys and other metal-rich compounds of Ti are left out in r²SCAN+U, and one of them might lower the mixture."]}, "run_times": {"this_property": ["Our DFT code, HSE06 single point (20 atoms, 36 k-points, spin-polarised): 4.1 min on 16 vCPUs (AMD EPYC).", "Our DFT code, HSE06 DFPT permittivity and Born charges with their ground state (20 atoms, 36 k-points, spin-polarised): 41 min on 32 vCPUs (AMD EPYC).", "Together these used 23 vCPU-hours."]}}